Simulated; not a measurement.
{"formula": "EuHg3", "space_group": "P6_3/mmc", "property": "vacancy", "of": {"defect": "Hg vacancy", "charge": 0}, "method": {"name": "r²SCAN supercell, relaxed in a fixed cell", "program": "dft", "known_error": "In 25 pure metals the vacancy's energy was 0.3 eV from the measured one on average and up to 1.1 eV off; no alloy or metallic compound was checked, and of magnetic compounds only two oxides, whose O vacancies were 0.3 and 0.9 eV too high."}, "notes": ["It is in an antiferromagnetic supercell of 48 atoms that repeats every 10.2 Å.", "Without a U, a semilocal functional misjudges the 4f shell of Eu. So a vacancy that changes the number of 4f electrons may be 1 eV or more off, and in an oxide one that adds to them is probably too cheap.", "In the compound the chemical potential of Hg is at most its element's, and wherever it is lower, the vacancy costs less by as much.", "The values leave out spin–orbit coupling.", "The remaining notes are on the crystal's structure and ground state.", "r²SCAN puts Eu's filled 4f levels too high, which narrows the gap of a compound of divalent Eu or closes it, and its volume can be 5% too small.", "r²SCAN can choose the wrong magnetic order in a metal."], "structure": {"cell": {"a": 6.841, "c": 5.122}, "sites": [["Eu", "2c", "1/3", "2/3", 0.25], ["Hg", "6h", 0.8407, 0.6814, 0.25]], "relaxed_in": "r²SCAN", "starting_structure": "a calculated one from the Materials Project"}, "values": {"formation_energy_with_its_atom_put_in_its_element_eV": 0.74, "the_same_with_no_atom_moved_eV": 0.8, "element_as": "solid Hg (space group R-3m)", "change_of_net_moment_muB": 0.0}, "ground_state": {"method": "r²SCAN", "program": "dft", "energy_above_hull_meV_per_atom": 0, "magnetic_order": "antiferromagnetic"}, "notes_on_the_results": {"notes": ["Relaxing moves the nearest atoms: 8 Hg by 0.08 Å inwards on average; 4 Eu by under 0.01 Å.", "A learned potential (PET-OMat) gave DFT its first guess, and found no other low minimum by pushing the atoms around this vacancy."]}, "run_times": {"this_property": ["The learned potential PET-OMat, relaxations of a supercell with a vacancy (47 atoms, 1 defect position): 32 s on 16 vCPUs (AMD EPYC).", "r²SCAN relaxation in a fixed cell, 2 runs (3×3×3 k-mesh, spin-polarised, 3 steps): 2.8 min (47 atoms) and 3.0 min (48 atoms) on 16 vCPUs (Intel Xeon).", "r²SCAN single point, 3 runs (spin-polarised): from 39 s (8 atoms, 900 k-points) to 3.7 min (47 atoms, 150 k-points) on 16 vCPUs, summing to 7.7 min.", "r²SCAN single point (8 atoms, 162 k-points, spin-polarised): 31 s on 4 vCPUs (Intel Xeon).", "Together these used 3.8 vCPU-hours.", "Its runs, timed or not, include those on the perfect crystal, but not any shared ones behind its element's energy."]}}